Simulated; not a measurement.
{"material": "amorphous SiO₂/largely crystalline HfO₂ with an oxide layer of 75% La and 25% Tl", "family": "dipole layers between amorphous silica and largely crystalline hafnia", "design": {"dopant": "Tl", "codopant": "La", "share": 75}, "added_cations_1e14_per_cm2": {"La": 5.44, "Tl": 1.81}, "method": "Learned potentials made this structure. NEP89 quenched the two films, and PET-MAD relaxed them, and then, with every mass set to 25 u, melted the middle of the stack at 5000 K, held it at 3200 K for 4.5 ps, cooled it to 1400 K in 9 ps and then to 100 K, and relaxed it. r²SCAN at 500 eV (PAW, Γ point, dipole correction) then relaxed it for up to 12 steps, towards 0.12 eV/Å. Atoms tagged 0 stayed where the potentials put them, and those tagged 2 moved as one body. The undoped stacks' and crystalline oxides' values were calculated beforehand in the DFT code, with the same PAW files. A threshold shift is the vacuum step of a blank, which is the same stack with a layer of HfO₂, less this stack's.", "check_against_measurements": "This method missed its check: for six elements, differences between mean shifts were 0.32 V off, where 0.25 was allowed and predicting no change gives 0.44. That supports a large change's direction, and not its size. The other quantities are unchecked. No measured shift was compared for Tl.", "limits": "There is no silicon channel, gate metal or fixed charge, and the layer was put at the interface by hand. The potentials have no explicit long-range electrostatics. PET-MAD's energies favour large dipoles more than r²SCAN's do, so it probably exaggerates differences between layers. The slab's free faces can set its gap. The melt's height is fixed by an assumed volume for each oxide, which the added thickness mostly repeats.", "note": "This is one small glass. Its step scatters from glass to glass by 0.6 to 1.2 V, depending on the layer, so only the mean of many is a prediction. A state's shares are as the DFT code divides it among the atoms, and another division would give other shares.", "zero_of_the_shifts": "The blank only adds HfO₂ to HfO₂, which should shift nothing, yet its vacuum step lies 0.26 ± 0.05 V from that of the stack with no layer, for an unknown cause. So the zero of these shifts is unsure by about that much, and those from the blank were mostly more negative than the measured ones.", "threshold_shift_of_all_cells_V": {"mean": -0.825, "standard_error": 0.069, "cells": 127, "mean_from_the_stack_with_no_layer": -0.556}, "r2SCAN": {"vacuum_step_hafnia_less_silica_eV": -0.713, "slab_gap_eV": 3.843, "highest_filled_state_shares": {"O": 0.65, "Si": 0.01, "Hf": 0.02, "La": 0.02, "Tl": 0.29}, "lowest_empty_state_shares": {"O": 0.32, "Si": 0.0, "Hf": 0.23, "La": 0.44, "Tl": 0.01}, "threshold_shift_V": -0.341, "largest_force_left_eV_per_angstrom": 0.081, "dopants": {"La": {"effective_coordination_number": 5.39, "oxygen_bond_angstrom": 2.434, "share_of_its_oxygens_on_Si": 0.38, "share_of_its_oxygens_on_Hf": 0.69}, "Tl": {"effective_coordination_number": 4.65, "oxygen_bond_angstrom": 2.752, "share_of_its_oxygens_on_Si": 0.27, "share_of_its_oxygens_on_Hf": 0.82}}, "Si_O_Si_bridges": 43, "oxygens_on_one_Si": 10, "O_O_bonds": 0}, "structure_from_the_learned_potentials": {"cell_angstrom": [10.5, 10.5, 29.0], "elements": "O Si O O O Si Si Si Si O O Si O O Si O O Si O O O Si O O O O O Si Si Si O O O O O Si O Si O Si O O O Si Si O O O Si Si O O Si O Si O O O O O O Si O O Si O O O O O O Si Hf O O Hf O Hf O Hf O O Hf O Hf O O O O O Hf Hf Hf O O Hf O O O Hf O Hf O Hf O O O O Hf Hf Hf Hf O Hf O O O Hf O O O O O Hf O Hf O O O O Hf O O O O Hf O O O O O Hf O O O O La La La La La O O O O O O Tl O Tl La O", "tags": "000101101000011110101101111000110100010111000001100111101000011001010111222211211122221111112221221122221111221112222112212122111112211121222211111111111111111111", "positions_angstrom": [[9.705, 2.914, 5.127], [5.353, 4.503, 6.537], [2.316, 9.972, 5.651], [6.247, 3.85, 10.48], [0.91, 6.389, 7.467], [4.094, 9.483, 16.96], [4.878, 9.048, 11.073], [0.956, 6.766, 5.868], [2.445, 7.347, 11.204], [6.154, 0.969, 7.733], [7.594, 1.298, 5.565], [10.492, 2.656, 8.277], [0.578, 3.699, 7.181], [10.015, 10.216, 10.033], [5.123, 2.743, 10.93], [1.545, 7.272, 9.86], [2.025, 10.298, 10.283], [9.18, 1.547, 5.903], [5.307, 9.843, 9.734], [6.654, 5.392, 6.158], [10.284, 5.41, 11.724], [2.296, 10.07, 11.891], [1.204, 1.643, 8.655], [1.605, 0.424, 13.041], [8.078, 6.037, 12.969], [5.769, 2.037, 12.215], [9.167, 3.1, 12.202], [7.882, 5.614, 7.164], [3.874, 9.891, 6.188], [2.011, 6.292, 8.653], [2.498, 5.846, 11.878], [6.177, 6.441, 9.59], [5.508, 2.968, 6.02], [3.935, 7.769, 10.775], [10.183, 0.298, 5.554], [0.75, 9.684, 6.117], [4.953, 0.424, 5.485], [7.584, 7.271, 9.392], [9.308, 1.839, 7.502], [2.494, 4.435, 10.98], [8.422, 10.327, 12.199], [3.833, 3.652, 11.309], [0.666, 5.363, 5.045], [6.073, 1.426, 6.167], [3.725, 6.947, 6.35], [9.153, 5.271, 6.319], [5.13, 4.514, 8.158], [2.274, 4.864, 9.421], [10.189, 3.78, 11.218], [10.303, 4.247, 5.86], [4.221, 5.457, 5.893], [10.008, 3.424, 9.636], [0.868, 0.064, 9.15], [9.541, 8.084, 11.836], [6.304, 4.837, 9.223], [3.804, 10.355, 7.752], [7.84, 8.778, 9.902], [2.442, 7.147, 5.414], [4.506, 8.368, 6.113], [0.769, 9.697, 7.75], [0.193, 8.203, 5.651], [9.032, 6.492, 11.78], [6.062, 8.707, 12.066], [7.91, 7.113, 7.814], [4.909, 0.551, 8.702], [1.856, 8.481, 12.193], [7.689, 4.542, 8.385], [4.614, 1.817, 9.678], [3.37, 6.848, 7.947], [3.939, 10.115, 11.992], [8.57, 6.328, 10.246], [8.92, 9.412, 10.968], [1.016, 6.634, 23.517], [1.008, 2.632, 21.949], [1.016, 5.157, 22.133], [4.514, 1.38, 23.529], [0.967, 3.936, 17.941], [2.023, 7.494, 16.532], [2.766, 5.483, 23.949], [4.535, 3.611, 19.275], [2.322, 3.461, 14.791], [6.164, 9.256, 20.347], [6.263, 4.043, 22.423], [6.266, 0.232, 23.955], [1.012, 1.377, 23.528], [8.012, 10.41, 22.134], [6.271, 4.106, 20.306], [0.909, 7.709, 18.367], [8.108, 8.204, 18.668], [9.521, 4.185, 15.109], [7.908, 10.049, 19.55], [4.642, 0.277, 19.979], [8.014, 6.633, 23.519], [4.511, 7.88, 21.941], [1.014, 10.412, 22.127], [9.858, 4.592, 17.024], [2.763, 2.674, 23.903], [8.009, 2.633, 21.943], [4.262, 2.327, 16.17], [9.376, 7.882, 17.074], [6.266, 7.923, 23.897], [8.013, 1.381, 23.527], [4.515, 10.408, 22.14], [2.764, 4.041, 22.427], [6.162, 2.8, 18.108], [2.685, 3.974, 20.273], [6.981, 1.603, 15.066], [9.864, 9.231, 20.286], [6.264, 9.295, 22.425], [9.763, 9.298, 22.413], [1.132, 9.659, 19.094], [5.958, 1.333, 16.744], [5.627, 4.686, 14.8], [4.515, 6.628, 23.524], [2.758, 7.926, 23.894], [9.756, 2.677, 23.905], [8.01, 7.883, 21.934], [1.003, 3.025, 19.696], [7.694, 0.388, 17.608], [9.765, 5.488, 23.947], [4.513, 5.157, 22.134], [3.735, 1.812, 19.2], [9.764, 7.928, 23.884], [3.968, 4.333, 15.796], [4.511, 2.629, 21.944], [2.763, 9.294, 22.419], [2.75, 5.991, 15.4], [8.621, 8.512, 15.406], [9.063, 1.237, 19.635], [2.863, 9.645, 20.216], [9.621, 1.159, 17.44], [9.765, 0.233, 23.945], [6.264, 5.481, 23.947], [10.477, 1.102, 15.64], [9.748, 3.995, 20.256], [7.718, 2.759, 19.598], [2.759, 0.231, 23.948], [2.518, 9.822, 17.332], [8.014, 5.16, 22.132], [1.016, 7.882, 21.93], [6.261, 2.674, 23.898], [9.762, 4.045, 22.428], [8.774, 3.027, 17.749], [6.494, 1.182, 20.085], [0.204, 6.384, 16.186], [1.296, 8.677, 15.197], [7.562, 3.702, 13.789], [2.32, 1.215, 15.324], [9.437, 6.752, 20.11], [10.092, 9.703, 14.086], [0.959, 5.11, 14.107], [1.292, 3.505, 11.552], [10.107, 9.706, 17.625], [4.641, 10.259, 15.61], [0.901, 1.216, 18.707], [4.104, 4.735, 17.746], [8.89, 5.985, 18.021], [5.347, 7.029, 19.485], [4.064, 7.883, 16.915], [6.204, 7.139, 14.467], [6.257, 0.126, 13.362], [5.089, 10.194, 18.045]]}, "structure_after_r2SCAN": {"cell_angstrom": [10.5, 10.5, 29.0], "elements": "O Si O O O Si Si Si Si O O Si O O Si O O Si O O O Si O O O O O Si Si Si O O O O O Si O Si O Si O O O Si Si O O O Si Si O O Si O Si O O O O O O Si O O Si O O O O O O Si Hf O O Hf O Hf O Hf O O Hf O Hf O O O O O Hf Hf Hf O O Hf O O O Hf O Hf O Hf O O O O Hf Hf Hf Hf O Hf O O O Hf O O O O O Hf O Hf O O O O Hf O O O O Hf O O O O O Hf O O O O La La La La La O O O O O O Tl O Tl La O", "tags": "000101101000011110101101111000110100010111000001100111101000011001010111222211211122221111112221221122221111221112222112212122111112211121222211111111111111111111", "positions_angstrom": [[9.705, 2.914, 5.127], [5.353, 4.503, 6.537], [2.316, 9.972, 5.651], [6.282, 3.813, 10.452], [0.91, 6.389, 7.467], [4.322, 9.608, 16.709], [4.968, 9.008, 10.999], [0.956, 6.766, 5.868], [2.506, 7.372, 11.148], [6.154, 0.969, 7.733], [7.594, 1.298, 5.565], [10.492, 2.656, 8.277], [0.578, 3.699, 7.181], [10.095, 10.237, 10.034], [5.144, 2.733, 10.916], [1.555, 7.286, 9.844], [2.135, 10.283, 10.189], [9.18, 1.547, 5.903], [5.374, 9.822, 9.667], [6.654, 5.392, 6.158], [10.359, 5.414, 11.651], [2.425, 10.086, 11.792], [1.204, 1.643, 8.655], [1.756, 0.522, 12.88], [8.164, 6.076, 12.895], [5.758, 2.017, 12.197], [9.256, 3.056, 12.136], [7.882, 5.614, 7.164], [3.874, 9.891, 6.188], [2.011, 6.292, 8.653], [2.562, 5.866, 11.81], [6.217, 6.43, 9.616], [5.508, 2.968, 6.02], [3.99, 7.759, 10.686], [10.183, 0.298, 5.554], [0.75, 9.684, 6.117], [4.953, 0.424, 5.485], [7.616, 7.27, 9.39], [9.308, 1.839, 7.502], [2.545, 4.442, 10.932], [8.484, 10.327, 12.126], [3.887, 3.687, 11.28], [0.666, 5.363, 5.045], [6.073, 1.426, 6.167], [3.725, 6.947, 6.35], [9.153, 5.271, 6.319], [5.13, 4.514, 8.158], [2.293, 4.858, 9.38], [10.257, 3.787, 11.18], [10.303, 4.247, 5.86], [4.221, 5.457, 5.893], [10.028, 3.46, 9.603], [0.922, 0.067, 9.131], [9.647, 8.092, 11.754], [6.312, 4.831, 9.223], [3.804, 10.355, 7.752], [7.914, 8.787, 9.846], [2.442, 7.147, 5.414], [4.506, 8.368, 6.113], [0.769, 9.697, 7.75], [0.193, 8.203, 5.651], [9.124, 6.513, 11.715], [6.166, 8.65, 11.961], [7.91, 7.113, 7.814], [4.909, 0.551, 8.702], [1.951, 8.52, 12.137], [7.689, 4.542, 8.385], [4.6, 1.803, 9.68], [3.37, 6.848, 7.947], [4.057, 10.085, 11.917], [8.636, 6.33, 10.197], [8.99, 9.403, 10.914], [1.316, 6.827, 23.229], [1.307, 2.825, 21.66], [1.315, 5.35, 21.845], [4.814, 1.573, 23.241], [1.249, 4.069, 17.644], [2.243, 7.628, 16.299], [3.065, 5.676, 23.661], [4.831, 3.798, 19.029], [2.541, 3.58, 14.582], [6.443, 9.446, 20.063], [6.563, 4.236, 22.135], [6.566, 0.424, 23.667], [1.312, 1.57, 23.24], [8.312, 10.603, 21.846], [6.577, 4.303, 20.033], [1.162, 7.865, 18.142], [8.387, 8.394, 18.425], [9.696, 4.326, 14.952], [8.204, 10.229, 19.313], [4.922, 0.45, 19.718], [8.314, 6.826, 23.231], [4.81, 8.073, 21.653], [1.314, 10.605, 21.839], [10.088, 4.751, 16.84], [3.062, 2.866, 23.615], [8.309, 2.826, 21.655], [4.499, 2.46, 15.969], [9.624, 8.05, 16.837], [6.566, 8.116, 23.608], [8.313, 1.574, 23.239], [4.815, 10.601, 21.852], [3.064, 4.234, 22.139], [6.448, 2.998, 17.84], [2.971, 4.169, 19.992], [7.187, 1.654, 14.884], [10.166, 9.424, 20.019], [6.563, 9.488, 22.136], [10.063, 9.49, 22.125], [1.412, 9.834, 18.828], [6.183, 1.479, 16.578], [5.795, 4.816, 14.604], [4.814, 6.821, 23.236], [3.057, 8.119, 23.606], [10.056, 2.87, 23.617], [8.309, 8.076, 21.646], [1.314, 3.191, 19.415], [7.958, 0.567, 17.393], [10.065, 5.681, 23.659], [4.813, 5.35, 21.846], [4.033, 1.993, 18.929], [10.064, 8.121, 23.596], [4.153, 4.466, 15.591], [4.81, 2.822, 21.656], [3.062, 9.487, 22.131], [2.971, 6.134, 15.161], [8.804, 8.645, 15.2], [9.358, 1.419, 19.391], [3.144, 9.83, 19.939], [9.886, 1.329, 17.214], [10.065, 0.426, 23.657], [6.564, 5.674, 23.659], [10.706, 1.285, 15.401], [10.072, 4.187, 19.967], [8.003, 2.937, 19.35], [3.059, 0.424, 23.66], [2.76, 9.974, 17.074], [8.313, 5.353, 21.844], [1.316, 8.075, 21.642], [6.561, 2.867, 23.61], [10.062, 4.238, 22.14], [9.026, 3.182, 17.516], [6.765, 1.37, 19.813], [0.443, 6.507, 15.985], [1.41, 8.808, 15.036], [7.71, 3.758, 13.712], [2.566, 1.347, 15.102], [9.796, 6.942, 19.861], [10.222, 9.94, 13.928], [1.134, 5.221, 13.964], [1.355, 3.506, 11.503], [10.361, 9.879, 17.381], [4.823, 10.359, 15.338], [1.186, 1.379, 18.431], [4.35, 4.908, 17.517], [9.137, 6.164, 17.816], [5.672, 7.211, 19.161], [4.292, 8.01, 16.707], [6.36, 7.22, 14.356], [6.341, 0.094, 13.29], [5.326, 10.335, 17.775]]}, "run_times": ["melt and quench of 2 cells with the learned potential PET-MAD, 64 runs (162 atoms): 4,202 to 8,250 s each on 4 vCPUs (AMD EPYC).", "r²SCAN relaxation, 127 runs (162 atoms): 141 to 1,299 s each on 16 vCPUs (AMD EPYC, Intel Xeon).", "HSE06 single point, 4 runs (162 atoms): 503 to 770 s each on 16 vCPUs (AMD EPYC, Intel Xeon)."]}